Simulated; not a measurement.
{"formula": "Ba4Ga2O7", "space_group": "P2_1/c", "property": "surface energy and band edges", "of": {"face": "(1 0 0)", "terminations": ["O, with BaO at 0.76 Å beneath it as cut", "O, with Ba at 1.09 Å beneath it as cut"]}, "method": {"name": "r²SCAN on a slab", "program": "dft"}, "notes": ["The slab's two sides differ, so its energy and stress are their means, and any pair of numbers is in the order of the terminations.", "The slab is bare and stoichiometric. A learned potential (PET-OMat) chose its cut and starting positions, from which r²SCAN relaxed it, with its middle held.", "The remaining notes are on the crystal's structure and ground state.", "The gap in r²SCAN is typically 20 to 30% too narrow, by our tests."], "caution": "Some of these results are doubtful; see the notes after them.", "structure": {"cell": {"a": 17.72, "b": 10.683, "c": 7.293, "beta": 98.77}, "sites": [["Ba", "4e", 0.0773, 0.0841, 0.6754], ["Ba", "4e", 0.0964, 0.7144, 0.5066], ["Ba", "4e", 0.2452, 0.2142, 0.9566], ["Ba", "4e", 0.2503, 0.5452, 0.7945], ["Ba", "4e", 0.4043, 0.7365, 0.5486], ["Ba", "4e", 0.4194, 0.1044, 0.6696], ["Ga", "4e", 0.0661, 0.0737, 0.2036], ["Ga", "4e", 0.2652, 0.5599, 0.299], ["Ga", "4e", 0.4106, 0.071, 0.187], ["O", "2a", 0, 0, 0], ["O", "4e", 0.0064, 0.6559, 0.1816], ["O", "4e", 0.1001, 0.5682, 0.8381], ["O", "4e", 0.1418, 0.1848, 0.1793], ["O", "4e", 0.1827, 0.5344, 0.4186], ["O", "4e", 0.2609, 0.0613, 0.6176], ["O", "4e", 0.2842, 0.7196, 0.2319], ["O", "4e", 0.3445, 0.1773, 0.2837], ["O", "4e", 0.3524, 0.0023, 0.9682], ["O", "4e", 0.4254, 0.5638, 0.8481], ["O", "4e", 0.4946, 0.1603, 0.1497]], "relaxed_in": "r²SCAN", "starting_structure": "a measured one from the Crystallography Open Database", "slab": {"atoms": 156, "thickness_A": 35.0, "surface_cell": {"a": 7.29, "b": 10.68, "gamma": 90.0}}}, "values": {"mean_surface_energy_J_per_m2": null, "ionisation_energy_eV": null, "electron_affinity_eV": null}, "ground_state": {"method": "r²SCAN", "program": "dft", "energy_above_hull_meV_per_atom": 0, "magnetic_order": "none"}, "notes_on_the_results": {"notes": ["More than 3.5 Å below the face, neighbouring atoms move 0.7 Å against each other as the slab relaxes, so it may no longer be a piece of this crystal. So its figures are unreliable, and none is given as a value.", "The cut breaks 18.0 Ba–O (2.60 to 3.35 Å) bonds per nm², besides 2.6 Ba–O (3.55 Å) contacts, for the two new faces together."], "on_the_method": {"known_error": "None applies, since it gives no value."}}, "run_times": {"this_property": ["The learned potential PET-OMat, first guess at the structure, which DFT may not use (78 atoms): 61 s on 4 vCPUs (Intel Xeon).", "The learned potential PET-OMat, screening and relaxations of candidate slabs, 5 runs: from 9 s (at most 128 atoms) to 25 min (at most 200 atoms, 11 faces) on 16 vCPUs, summing to 33 min.", "r²SCAN single point, 10 runs: from 21 s (78 atoms, 2 k-points, cell with vacuum) to 7.2 min (234 atoms, 4 k-points, cell with vacuum) on 16 vCPUs (AMD EPYC), summing to 26 min.", "r²SCAN single point, 2 runs (234 atoms, 24 k-points, cell with vacuum): 22 to 24 min each on 32 vCPUs (Intel Xeon).", "r²SCAN single point, 3 runs (78 atoms): from 84 s (6 k-points, cell with vacuum) to 1.9 min (18 k-points) on 4 vCPUs, summing to 5.1 min.", "r²SCAN relaxation in a fixed cell (78 atoms, 6 k-points, cell with vacuum, 7 steps): 7 s on one H100 GPU.", "r²SCAN relaxation in a fixed cell, 4 runs (cell with vacuum): from 51 s (78 atoms, 3 k-points, 7 steps) to 2.9 min (156 atoms, 6 k-points, 8 steps) on 16 vCPUs (AMD EPYC), summing to 8.1 min.", "r²SCAN single point with band energies, 4 runs: from 11 s (78 atoms, 4 k-points, bands at 1 k-point) to 7.6 min (156 atoms, 6 k-points, bands at 17 k-points, cell with vacuum) on 16 vCPUs (AMD EPYC), summing to 14 min.", "HSE06 single point with band energies (78 atoms, 4 k-points, bands at 1 k-point): 72 s on 32 vCPUs (AMD EPYC).", "HSE06 single point (78 atoms, 2 k-points, cell with vacuum): 1.7 min on 16 vCPUs (AMD EPYC).", "Together these used 48 vCPU-hours and 7 s of an H100.", "These runs were for 5 cuts of its faces together."]}}